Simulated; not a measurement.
{"material": "amorphous Si₇₉N₂₁ at 2.633 g/cm³", "family": "covalent amorphous films", "design": {"base": "Si", "second": "N", "second_percent": 21, "third": null, "third_percent": 0, "fourth": null, "fourth_percent": 0, "packing": 105}, "nominal_atomic_percent": {"N": 21.0, "Si": 79.0}, "method": "One cell of this glass, which learned potentials quenched from the melt and DFT then relaxed. One cell's values scatter about the glass's. Springs hindered gas molecules from forming while it was hot, and where there is Si they also hinder any O from bonding to C or H. The density is an input. So fast a quench leaves far more dangling bonds than a real film has, and the composition may really crystallise or unmix. VASP then calculated the cells in r²SCAN+rVV10 at one k-point, without spin. A cell counts as relaxed if no force is over 0.15 eV/Å. A learned potential proposes how the ions follow a strain or a field, and directions in which it slides are pinned. That can leave one cell's modulus a fifth too high. The moduli are Voigt's averages, an upper bound. Neighbours are counted within 0.4 Å of the sum of their covalent radii but not across four-membered rings, and their means are over the atoms other than hydrogen. The mean bond length averages each kind of bond's median, and leaves out bonds to hydrogen. The formation energy is from the elements' crystals and molecules, whose runs had their own cutoff and k-meshes, with no correction. The electrons' responses are plain r²SCAN's. The spectrum is of independent electrons on a finer mesh, with the empty bands raised by HSE06's shift. The index is at 633 nm, from ε∞ in a finite field, with that spectrum's dispersion. A defect's absorption can pull a cell's index below √ε∞.", "check_against_measurements": {"summary": "Against measurements on deposited films, at their measured densities, this method's mean error, and its root-mean-square error in a change, were: Young's modulus 15% high and 31% (9 cases, and 4 with no value); index 31% high and 76% (10 cases, and 7 with no value); dielectric constant κ 4% low and 23% (13 cases, and 1 with no value). Over amorphous materials of all sorts, they were 1% high and 2% for 50 bond lengths, and 1% high and 13% for 53 coordination numbers. The index did no better than predicting no change. No formation energy or thermal conductivity was compared.", "properties": {"Young's modulus": {"bar": "missed, with an error in a change of 31%, against a bar of 22% and 143% for predicting no change", "least_change_taken_as_resolved": "37%"}, "dielectric constant κ": {"bar": "missed, with an error in a change of 23%, against a bar of 15% and 40% for predicting no change", "least_change_taken_as_resolved": "27%"}, "mean bond length": {"bar": "missed, with an error in a change of 2.7% among films, against a bar of 2% and 22% for predicting no change", "least_change_taken_as_resolved": "4%"}, "mean coordination number": {"bar": "missed, with an error in a change of 13% (15% among films), against a bar of 10% and 69% for predicting no change", "least_change_taken_as_resolved": "17%"}}, "failed": {"refractive index": "an error in a change of 76%, against a bar of 3.5% and 18% for predicting no change"}}, "atoms_in_the_cell": {"N": 20, "Si": 77}, "density_g_per_cm3": 2.633, "youngs_modulus_gpa": 154.627, "mean_coordination": 3.794, "mean_bond_length_angstrom": 2.152, "formation_energy_ev_per_atom": -0.151, "pressure_gpa": 2.152, "bulk_modulus_gpa": 105.424, "shear_modulus_gpa": 61.578, "failures": [], "structure_from_the_learned_potential": {"cubic_cell_side_angstrom": 11.549, "positions_angstrom": {"N": [[4.58, 8.469, 2.921], [8.45, 6.379, 5.913], [9.918, 10.102, 3.596], [6.633, 3.239, 2.473], [8.606, 1.215, 3.168], [5.547, 6.411, 6.765], [7.328, 5.478, 3.945], [5.47, 7.464, 0.488], [4.91, 5.59, 2.564], [6.7, 8.24, 4.731], [5.645, 11.544, 5.732], [5.807, 0.232, 8.244], [9.428, 7.253, 3.45], [6.332, 10.699, 3.043], [11.153, 6.929, 6.169], [5.932, 9.106, 7.3], [3.934, 8.261, 5.586], [9.432, 8.403, 7.724], [7.358, 5.641, 1.165], [7.434, 8.431, 2.205]], "Si": [[11.234, 1.78, 4.425], [9.981, 5.879, 10.462], [0.878, 4.624, 10.859], [0.852, 5.607, 1.739], [1.166, 11.452, 0.837], [10.25, 9.086, 0.673], [6.861, 4.264, 8.809], [11.091, 10.656, 9.239], [0.98, 8.755, 9.436], [4.459, 5.183, 6.167], [10.518, 3.233, 8.153], [6.948, 2.763, 10.609], [3.328, 0.481, 1.087], [0.438, 6.361, 9.289], [4.416, 7.116, 1.83], [8.806, 11.019, 9.831], [7.409, 2.888, 5.876], [6.67, 11.394, 1.43], [0.832, 9.257, 1.591], [5.478, 3.277, 7.056], [0.095, 9.638, 3.815], [8.996, 5.063, 0.87], [8.79, 11.217, 6.414], [2.705, 9.942, 8.283], [2.13, 10.721, 4.52], [3.229, 8.583, 4.047], [6.521, 10.669, 6.928], [0.792, 0.781, 10.231], [1.719, 3.407, 2.045], [6.219, 8.439, 8.915], [3.652, 5.738, 9.452], [4.388, 11.393, 9.374], [9.129, 5.044, 8.51], [10.457, 9.742, 7.172], [2.625, 8.14, 6.762], [4.867, 8.628, 10.873], [9.055, 2.915, 0.054], [9.473, 0.126, 4.255], [10.418, 4.105, 4.303], [6.192, 9.002, 3.24], [0.214, 1.593, 2.148], [2.196, 7.383, 1.11], [2.733, 1.531, 9.087], [8.866, 10.994, 0.565], [8.434, 8.87, 9.075], [7.296, 1.071, 9.035], [0.354, 5.551, 5.414], [1.952, 6.434, 3.826], [4.942, 10.804, 11.545], [0.938, 4.043, 7.105], [6.545, 4.964, 2.532], [9.643, 6.824, 7.038], [9.498, 1.375, 1.658], [8.798, 1.781, 7.352], [2.522, 5.769, 7.438], [7.182, 2.099, 3.691], [5.646, 0.375, 4.048], [5.728, 6.236, 8.51], [5.563, 7.979, 6.05], [0.399, 8.45, 5.854], [2.514, 0.386, 6.847], [11.047, 2.754, 10.365], [2.906, 2.934, 3.985], [5.928, 2.293, 1.167], [8.348, 4.784, 5.202], [2.99, 3.639, 10.216], [3.471, 0.731, 3.383], [1.556, 2.263, 5.768], [7.942, 7.026, 4.412], [3.609, 2.756, 0.72], [10.203, 5.804, 2.686], [7.149, 7.338, 0.854], [9.183, 8.751, 2.61], [4.772, 1.026, 6.863], [2.776, 7.684, 10.46], [3.876, 5.088, 3.918], [8.9, 7.773, 10.961]]}}, "structure_relaxed_by_dft": {"cubic_cell_side_angstrom": 11.549, "positions_angstrom": {"N": [[4.57, 8.455, 2.931], [8.434, 6.382, 5.919], [9.904, 10.101, 3.596], [6.642, 3.246, 2.468], [8.597, 1.206, 3.151], [5.578, 6.433, 6.768], [7.302, 5.487, 3.952], [5.455, 7.479, 0.485], [4.899, 5.593, 2.554], [6.691, 8.274, 4.73], [5.672, 0.001, 5.713], [5.84, 0.246, 8.23], [9.406, 7.259, 3.486], [6.301, 10.717, 3.014], [11.146, 6.889, 6.247], [5.945, 9.133, 7.302], [3.934, 8.275, 5.608], [9.409, 8.411, 7.724], [7.353, 5.652, 1.164], [7.43, 8.436, 2.202]], "Si": [[11.239, 1.807, 4.412], [9.87, 5.882, 10.482], [0.982, 4.49, 10.749], [0.87, 5.753, 2.039], [1.165, 11.451, 0.86], [10.257, 9.052, 0.689], [6.859, 4.267, 8.814], [11.122, 10.653, 9.214], [0.959, 8.699, 9.39], [4.534, 5.169, 6.145], [10.551, 3.24, 8.141], [6.948, 2.762, 10.602], [3.325, 0.507, 1.087], [0.356, 6.327, 9.453], [4.389, 7.116, 1.823], [8.833, 11.04, 9.814], [7.413, 2.876, 5.87], [6.683, 11.427, 1.414], [0.836, 9.255, 1.63], [5.492, 3.261, 7.052], [0.083, 9.632, 3.856], [8.989, 5.051, 0.902], [8.807, 11.225, 6.403], [2.721, 9.927, 8.253], [2.113, 10.727, 4.518], [3.231, 8.568, 4.064], [6.55, 10.689, 6.915], [0.839, 0.761, 10.219], [1.604, 3.495, 1.896], [6.207, 8.479, 8.926], [3.684, 5.733, 9.462], [4.411, 11.393, 9.367], [9.102, 5.013, 8.511], [10.459, 9.734, 7.158], [2.63, 8.079, 6.783], [4.838, 8.646, 10.878], [9.057, 2.909, 0.052], [9.467, 0.131, 4.249], [10.403, 4.12, 4.343], [6.181, 9.018, 3.226], [0.193, 1.616, 2.129], [2.179, 7.369, 1.082], [2.756, 1.504, 9.024], [8.893, 10.973, 0.543], [8.411, 8.908, 9.068], [7.339, 1.099, 9.017], [0.347, 5.487, 5.509], [1.977, 6.428, 3.994], [4.941, 10.83, 11.534], [1.023, 3.99, 7.148], [6.536, 4.972, 2.529], [9.608, 6.816, 7.067], [9.493, 1.348, 1.629], [8.837, 1.793, 7.323], [2.616, 5.7, 7.418], [7.178, 2.098, 3.678], [5.632, 0.4, 4.036], [5.75, 6.262, 8.523], [5.567, 8.001, 6.06], [0.399, 8.404, 5.878], [2.513, 0.3, 6.731], [11.048, 2.711, 10.339], [2.8, 2.982, 3.853], [5.914, 2.307, 1.165], [8.319, 4.792, 5.209], [3.091, 3.584, 10.14], [3.447, 0.763, 3.381], [1.598, 2.277, 5.729], [7.905, 7.038, 4.431], [3.597, 2.799, 0.708], [10.173, 5.819, 2.726], [7.137, 7.351, 0.838], [9.17, 8.742, 2.618], [4.759, 1.028, 6.831], [2.771, 7.659, 10.459], [3.895, 5.07, 3.921], [8.869, 7.822, 10.945]]}}, "run_times": ["melt and quenches on learned NEPs in LAMMPS, and an anneal on PET-MAD-S 1.6, 6 runs (97 to 104 atoms): 4,584 to 5,149 s each on 4 vCPUs (AMD EPYC).", "r²SCAN+rVV10 relaxation in VASP, 6 runs (97 to 104 atoms): 535 to 2,366 s each on 16 vCPUs (AMD EPYC).", "r²SCAN response to a field in VASP, 2 runs (97 to 104 atoms): 2,293 to 4,468 s each on 16 vCPUs (AMD EPYC).", "r²SCAN+rVV10 force constants in VASP, 2 runs (97 to 104 atoms): 824 to 880 s each on 16 vCPUs (AMD EPYC).", "r²SCAN+rVV10 elastic constants in VASP, 6 runs (97 to 104 atoms): 823 to 1,789 s each on 16 vCPUs (AMD EPYC).", "HSE06 levels in VASP, 4 runs (97 to 104 atoms): 124 to 643 s each on 16 vCPUs (AMD EPYC).", "r²SCAN optical spectrum in VASP, 4 runs (97 to 104 atoms): 530 to 964 s each on 16 vCPUs (AMD EPYC).", "r²SCAN response to a field in VASP, with no result, 2 runs: 94 to 98 s each on 16 vCPUs (AMD EPYC)."]}